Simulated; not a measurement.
{"formula": "Nb2PS10", "space_group": "P2_12_12", "property": "surface energy and band edges", "of": {"face": "(0 1 1)", "terminations": ["2 S, with S at 0.40 Å, PS3 (out of PS7) at 0.76 Å, S at 1.04 Å, S at 2.02 Å, Nb2S2 (out of Nb2S4) at 2.18 Å, S (out of PS) at 2.36 Å and PS at 2.74 Å beneath it as cut", "P (out of PS), with 2 S (out of Nb2S4) at 0.16 Å, 4 S (out of PS7) at 1.59 Å and NbS at 2.56 Å beneath it as cut"]}, "method": {"name": "r²SCAN+rVV10 on a slab", "program": "dft"}, "notes": ["The cut isn't flat, but goes round some atoms.", "The cut breaks 0.5 P–S (2.11 Å) bonds per nm², for the two new faces together.", "The slab's two sides differ, so its energy and stress are their means, and any pair of numbers is in the order of the terminations.", "The slab is bare and stoichiometric. A learned potential (PET-OMat) chose its cut.", "The remaining notes are on the crystal's structure and ground state.", "The gap in r²SCAN+rVV10 is typically 20 to 30% too narrow, by our tests."], "caution": "Some of these results are doubtful; see the notes after them.", "values": {"mean_surface_energy_J_per_m2": null, "ionisation_energy_eV": null, "electron_affinity_eV": null}, "structure": {"cell": {"a": 12.991, "b": 13.84, "c": 7.195}, "sites": [["Nb", "4c", 0.0827, 0.2457, 0.4394], ["Nb", "4c", 0.2093, 0.748, 0.4314], ["P", "4c", 0.0571, 0.6539, 0.1226], ["S", "4c", 0.0601, 0.6187, 0.3997], ["S", "4c", 0.0663, 0.8128, 0.6464], ["S", "4c", 0.0655, 0.8765, 0.3901], ["S", "4c", 0.0716, 0.5327, 0.9455], ["S", "4c", 0.0736, 0.2718, 0.0804], ["S", "4c", 0.1508, 0.357, 0.6815], ["S", "4c", 0.1704, 0.1074, 0.5959], ["S", "4c", 0.1902, 0.7238, 0.0713], ["S", "4c", 0.2001, 0.3869, 0.4196], ["S", "4c", 0.2211, 0.1325, 0.3328]], "relaxed_in": "r²SCAN+rVV10", "starting_structure": "a measured one from the Crystallography Open Database", "slab": {"atoms": 156, "thickness_A": 19.2, "surface_cell": {"a": 12.99, "b": 15.6, "gamma": 90.0}}}, "ground_state": {"method": "r²SCAN+rVV10", "program": "dft", "energy_above_hull_meV_per_atom": 0, "magnetic_order": "none"}, "notes_on_the_results": {"notes": ["As cut, the slab has an electric field inside, from a polar cut or from charge that passes between its sides, and it wasn't relaxed. Another termination of this face needn't have one. Such a field tilts a slab's levels, and makes its energy depend on its thickness. So its figures are unreliable, and none is given as a value."], "on_the_method": {"known_error": "None applies, since it gives no value."}}, "run_times": {"this_property": ["The learned potential PET-OMat, first guess at the structure, which DFT may not use (52 atoms): 17 s on 4 vCPUs (AMD EPYC).", "The learned potential PET-OMat, screening and relaxations of candidate slabs, 6 runs: from 12 s (at most 128 atoms) to 12 min (at most 128 atoms, 9 faces) on 16 vCPUs (AMD EPYC), summing to 35 min.", "r²SCAN+rVV10 relaxation in a fixed cell, 5 runs (cell with vacuum): from 8.9 min (52 atoms, 18 k-points, 3 steps) to 2.5 h (156 atoms, 2 k-points, 14 steps) on 16 vCPUs (AMD EPYC), summing to 4.5 h.", "r²SCAN+rVV10 relaxation in a fixed cell, 3 runs (cell with vacuum): from 21 min (156 atoms, 4 k-points, 4 steps) to 4.9 h (260 atoms, 6 k-points, 8 steps) on 32 vCPUs, summing to 6.2 h.", "r²SCAN+rVV10 single point, 9 runs: from 44 s (52 atoms, 16 k-points) to 9.5 min (52 atoms, 220 k-points) on 16 vCPUs (AMD EPYC), summing to 34 min.", "r²SCAN+rVV10 single point, 6 runs (cell with vacuum): from 6.5 min (156 atoms, 4 k-points) to 86 min (156 atoms, 20 k-points) on 32 vCPUs, summing to 3.6 h.", "r²SCAN+rVV10 single point with band energies, 2 runs (cell with vacuum): 38 min (156 atoms, 4 k-points, bands at 12 k-points) and 1.7 h (260 atoms, 15 k-points, bands at 9 k-points) on 32 vCPUs (AMD EPYC).", "r²SCAN+rVV10 single point with band energies, 2 runs (52 atoms, bands at 1 k-point): 50 s (8 k-points) and 62 s (12 k-points) on 16 vCPUs.", "HSE06 single point with band energies (52 atoms, 4 k-points, bands at 3 k-points): 5.1 min on 32 vCPUs (AMD EPYC).", "HSE06 single point, 2 runs (cell with vacuum): 9.4 min (104 atoms, 1 k-point) and 40 min (52 atoms, 6 k-points) on 16 vCPUs (AMD EPYC).", "HSE06 single point, out of memory (156 atoms, 4 k-points, cell with vacuum): 75 s on 16 vCPUs (AMD EPYC).", "Together these used 492 vCPU-hours.", "These runs were for 4 cuts of its faces together."]}}